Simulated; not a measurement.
{"formula": "La2Hf2O7", "space_group": "Cmc2_1", "property": "large polarons", "method": {"name": "r²SCAN, by Fröhlich's model and Feynman's solution of it, from the band masses, the Born charges and the vibrations at Γ", "program": "dft", "known_error": "In our tests on six simple semiconductors and halides, the electrons' coupling lay within 20% of the value that follows from measurements in five (listed by Devreese, arXiv:cond-mat/0004497) and was half of it in CuCl (whose measured phonon we took from memory), and holes, edges of d or f bands and compounds of Pb, Bi or Po weren't tested."}, "notes": ["Spin–orbit coupling is left out. Where an edge is made of the levels of Hf, other than s levels, it can change that carrier's mass severalfold, and the other values change with the mass.", "Masses are in electron masses, at the polar phonons' energy from each band edge, and α is the Fröhlich coupling. The model leaves out short-range forces, which can trap a carrier whatever its α.", "Here k is in the reciprocal vectors of the cell that is given.", "The remaining notes are on the crystal's structure and ground state.", "The gap in r²SCAN is typically 20 to 30% too narrow, by our tests."], "values": {"electron_frohlich_coupling": 5.0, "electron_polaron_binding_meV": 319, "electron_polaron_mass_m_e": null, "hole_frohlich_coupling": null, "hole_polaron_binding_meV": null, "hole_polaron_mass_m_e": null, "mean_longitudinal_polar_phonon_meV": 60}, "structure": {"cell": {"a": 4.076, "b": 27.328, "c": 5.754}, "sites": [["La", "4a", 0, 0.0572, 0], ["La", "4a", 0, 0.215, 0.4316], ["Hf", "4a", 0, 0.3418, 0.4513], ["Hf", "4a", 0, 0.446, 0.9676], ["O", "4a", 0, 0.0426, 0.4453], ["O", "4a", 0, 0.1495, 0.9508], ["O", "4a", 0, 0.2842, 0.6791], ["O", "4a", 0, 0.2911, 0.1886], ["O", "4a", 0, 0.39, 0.7403], ["O", "4a", 0, 0.4104, 0.2729], ["O", "4a", 0, 0.4866, 0.6432]], "relaxed_in": "r²SCAN", "starting_structure": "a guess, made by putting other elements into another crystal's structure, and relaxing or resizing it with learned potentials"}, "ground_state": {"method": "r²SCAN", "program": "dft", "energy_above_hull_meV_per_atom": 64, "magnetic_order": "none"}, "notes_on_the_results": {"notes": ["ε∞ is 4.30 and ε₀ is 32.8, and 1/ε∞ − 1/ε₀, as a mean over directions, is 0.201. The longitudinal polar modes that screen most lie between 41 and 89 meV.", "Electrons, at Γ: the conductivity mass is 1.9, and α uses ⟨√m⟩² = 2.4. Summed over the polar modes, α is 5.00, and with a mean phonon of 59 meV the length √(ħ/2mω) is 5.2 Å. The polaron is bound by 319 meV, and its mass is 15. With the band's anisotropy, the coupling adds to the polaron's mass, to first order, as α = 7.83 would in a round band. By direction and band, the masses run from about 0.62 to 14 or more, so one mass stands for them only roughly. The polaron's mass counts as no value, since at so strong a coupling it rises steeply with any error in α, and the carrier may trap itself.", "Holes, at a point near k = (0.07, 0, 0.08): the conductivity mass is 4.9, and α uses ⟨√m⟩² = 6.6. Summed over the polar modes, α is 8.04, and with a mean phonon of 61 meV the length √(ħ/2mω) is 3.1 Å. The polaron is bound by 594 meV, and its mass is 180. With the band's anisotropy, the coupling adds to the polaron's mass, to first order, as α = 8.88 would in a round band. By direction and band, the masses run from about 3.2 to 12 or more, so one mass stands for them only roughly. The polaron's binding and mass are unsure, since so strongly coupled a carrier may well trap itself and hop, which a large polaron's model doesn't describe. None of these numbers for the holes counts as a value, since in r²SCAN another valley, or a flat stretch of the band, lies within 0.05 eV of their edge, and the model leaves that out.", "Each band within 0.12 eV of an edge is calculated out to 0.4 Å⁻¹ from it, and interpolated smoothly between the calculated directions. The conductivity mass is from the carriers' mean squared speed in those bands, by Boltzmann's weights. Their kT is set to two fifths of the phonons' energy, so that a parabolic band's current would be carried at that energy.", "For the coupling and the range of masses, a band is taken as a parabola in each direction, which understates α and the polaron's mass where it flattens further out. Where it doesn't reach the phonons' energy, the parabola is fitted where it comes nearest to that, and is rough. In the coupling, a split-off band counts by its Boltzmann factor at 300 K, or is left out if it's over 0.04 eV away and flat in some direction. A polaron's mass is the conductivity mass times the factor that Feynman's whole solution gives for the ellipsoid that best fits its band.", "The remaining notes are on the crystal's structure and ground state.", "The crystal lies 64 meV per atom above another structure of this formula, one from the Materials Project in space group Fd-3m."]}, "run_times": {"this_property": ["r²SCAN DFPT Γ-point phonons, permittivity and Born charges with their ground state (22 atoms, 40 k-points, further k-points of its own for the field's response): 1.8 min on 16 vCPUs (AMD EPYC).", "r²SCAN single point with band energies, 2 runs (22 atoms, 40 k-points): 23 s (bands at 56 k-points) and 51 s (bands at 197 k-points) on 16 vCPUs (AMD EPYC).", "r²SCAN single point with band energies, 4 runs (22 atoms, 40 k-points): from 23 s (bands at 1 k-point) to 28 s (bands at 8 k-points) on 4 vCPUs (AMD EPYC), summing to 1.8 min.", "Together these used 56 vCPU-minutes."]}}